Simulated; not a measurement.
{"formula": "RbOH", "space_group": "Cmc2_1", "property": "electric field gradients and quadrupole couplings", "method": {"name": "r²SCAN", "program": "dft", "known_error": "In our tests on 74 crystals, 83 quadrupole couplings of various elements lay typically 10% from the measured ones, and within 25% four times in five, though small ones can be far off."}, "notes": ["The gradients are for atoms at rest. Vzz is the tensor's principal value of largest size. A coupling is the size of eQVzz/h, for the isotope's tabulated quadrupole moment Q (Stone, IAEA, INDC(NDS)-0833, 2021).", "Our tests had no ²H. Where water or a CH₃, NH₃ or NH₄ group turns, a measured coupling is an average, and can be far smaller.", "The remaining notes are on the crystal's structure and ground state.", "The gap in r²SCAN is typically 20 to 30% too narrow, by our tests."], "structure": {"cell": {"a": 4.121, "b": 10.845, "c": 4.217}, "sites": [["Rb", "4a", 0, 0.1381, 0], ["O", "4a", 0, 0.3995, 0.0232], ["H", "4a", 0, 0.4656, 0.8678]], "relaxed_in": "r²SCAN", "starting_structure": "a calculated one from the Materials Project"}, "values": {"sites": {"Rb": {"Vzz_1e21_V_per_m2": 2.11, "asymmetry": 0.31, "Vzz_axis": "towards a neighbouring O", "isotope": "87Rb", "quadrupole_coupling_size_MHz": 6.8, "highest_NQR_line_MHz": 3.45}, "O": {"Vzz_1e21_V_per_m2": 12.3, "asymmetry": 0.04, "isotope": "17O", "quadrupole_coupling_size_MHz": 7.59, "highest_NQR_line_MHz": 2.28}, "H": {"Vzz_1e21_V_per_m2": 3.98, "asymmetry": 0.0, "isotope": "2H", "quadrupole_coupling_size_MHz": 0.275, "highest_NQR_line_MHz": 0.206}}}, "ground_state": {"method": "r²SCAN", "program": "dft", "energy_above_hull_meV_per_atom": 0, "magnetic_order": "none"}, "run_times": {"this_property": ["r²SCAN single point with electric field gradients (6 atoms, 420 k-points): 6 s on 4 vCPUs (AMD EPYC)."]}}